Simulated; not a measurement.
{"material": "amorphous Ge₃₂Se₃₀S₂₈Te₁₀", "family": "selector and phase-change alloys", "design": {"base": "Ge", "second": "Se", "second_percent": 30, "third": "S", "third_percent": 28, "fourth": "Te", "fourth_percent": 10}, "nominal_atomic_percent": {"Ge": 32.0, "S": 28.0, "Se": 30.0, "Te": 10.0}, "method": "One cell of this glass, which learned potentials quenched from the melt and DFT then relaxed. One cell's values scatter about the glass's. The melts were cooled under a load, which was chosen to bring six trial glasses near their measured densities. So fast a quench leaves more disorder than a real glass has, and the composition may really crystallise or unmix. VASP then calculated the cells in r²SCAN+rVV10 at one k-point, without spin. A cell counts as relaxed if no force is over 0.15 eV/Å. A learned potential proposes how the ions follow a strain or a field, and directions in which it slides are pinned. That can leave one cell's modulus a fifth too high. The moduli are Voigt's averages, an upper bound. Neighbours are counted within 0.4 Å of the sum of their covalent radii but not across four-membered rings, and their means are over the atoms. The mean bond length averages each kind of bond's median. The formation energy is from the elements' crystals and molecules, whose runs had their own cutoff and k-meshes, with no correction. The electrons' responses are plain r²SCAN's. The spectrum is of independent electrons on a finer mesh, with the empty bands raised by HSE06's shift. Tauc's line is fitted where α is 100,000 to 400,000 per cm. The index is at 1550 nm, from that spectrum alone. The index leaves out the defects' absorption, below the Tauc gap or under 0.25 eV in r²SCAN. A nearly gapless cell's index can be a fifth from the others'.", "check_against_measurements": {"summary": "Against measurements on chalcogenide films and glasses, this method's mean error, and its root-mean-square error in a change, were: density 3% low and 4% (32 cases, and 1 with no value); Young's modulus 14% low and 20% (32 cases); index 7% high and 11% (18 cases); dielectric constant κ 4% high and 24% (8 cases, and 2 with no value); Tauc gap 22% low and 29% (27 cases). Over amorphous materials of all sorts, they were 1% high and 2% for 50 bond lengths, and 1% high and 13% for 53 coordination numbers. Between like materials the Tauc gap did no better than predicting no change. There were too few cases to judge dielectric constant κ. No formation energy or thermal conductivity was compared.", "properties": {"density": {"bar": "met", "least_change_taken_as_resolved": "10%"}, "Young's modulus": {"bar": "missed, with an error in a change of 20%, against a bar of 13% and 44% for predicting no change", "least_change_taken_as_resolved": "22%"}, "refractive index": {"bar": "missed, with an error in a change of 11%, against a bar of 3.5% and 22% for predicting no change", "least_change_taken_as_resolved": "13%"}, "mean bond length": {"bar": "missed, with an error in a change of 2.7% among films, against a bar of 2% and 22% for predicting no change", "least_change_taken_as_resolved": "4%"}, "mean coordination number": {"bar": "missed, with an error in a change of 13% (15% among films), against a bar of 10% and 69% for predicting no change", "least_change_taken_as_resolved": "17%"}}, "failed": {"Tauc gap, between like materials": "an error in a change of 29%, against a bar of 9% and 24% for predicting no change"}}, "atoms_in_the_cell": {"Ge": 32, "S": 28, "Se": 30, "Te": 10}, "density_g_per_cm3": 3.615, "youngs_modulus_gpa": 11.566, "mean_coordination": 2.64, "mean_bond_length_angstrom": 2.353, "formation_energy_ev_per_atom": -0.191, "static_dielectric_constant": 7.816, "refractive_index": 2.37, "tauc_gap_ev": 1.848, "bulk_modulus_gpa": 9.348, "shear_modulus_gpa": 4.47, "electronic_dielectric_constant": 5.517, "hse06_gap_between_levels_at_gamma_ev": 1.164, "failures": [], "structure_from_the_learned_potential": {"cubic_cell_side_angstrom": 14.513, "positions_angstrom": {"Ge": [[1.929, 3.175, 10.588], [0.69, 10.263, 11.149], [12.615, 3.446, 11.011], [12.814, 5.089, 14.147], [0.643, 6.489, 11.426], [10.988, 2.746, 3.252], [0.319, 8.543, 4.872], [2.026, 12.545, 13.348], [9.437, 9.09, 12.612], [9.854, 6.684, 0.943], [4.36, 9.721, 3.943], [0.83, 13.777, 2.064], [2.388, 1.52, 4.208], [8.714, 0.128, 2.462], [6.979, 6.663, 8.765], [9.159, 12.308, 11.374], [1.727, 0.84, 13.508], [6.838, 6.664, 13.696], [6.844, 13.513, 9.191], [12.769, 6.712, 2.98], [11.503, 2.712, 6.546], [5.049, 11.164, 7.195], [4.834, 0.2, 6.655], [12.388, 11.129, 11.659], [6.822, 12.517, 4.478], [4.058, 4.506, 3.219], [13.73, 0.295, 4.903], [4.597, 7.603, 1.566], [14.076, 1.338, 8.535], [9.701, 4.488, 8.746], [4.268, 5.892, 11.192], [5.369, 6.232, 5.103]], "S": [[5.585, 0.768, 8.68], [13.942, 10.255, 12.997], [5.48, 8.387, 14.187], [7.493, 4.554, 9.274], [6.628, 7.209, 6.591], [10.521, 6.517, 3.055], [3.543, 14.091, 13.896], [3.679, 12.842, 6.61], [13.15, 3.118, 13.151], [4.041, 5.502, 1.217], [0.08, 4.554, 10.187], [2.555, 6.451, 12.57], [6.112, 4.407, 4.099], [13.632, 6.516, 4.977], [0.635, 13.903, 12.224], [10.61, 4.99, 14.262], [0.242, 2.165, 4.257], [9.886, 2.395, 8.046], [6.493, 0.106, 5.18], [8.864, 12.704, 3.598], [13.515, 3.189, 7.413], [7.726, 5.981, 1.116], [7.986, 10.761, 12.489], [10.891, 4.803, 10.706], [3.303, 2.6, 2.466], [1.669, 1.392, 9.347], [13.524, 13.274, 3.283], [11.032, 4.284, 5.156]], "Se": [[7.107, 10.8, 6.042], [1.073, 11.766, 0.873], [9.755, 11.691, 9.122], [13.33, 6.987, 12.826], [2.422, 3.012, 12.876], [8.414, 7.063, 12.003], [6.094, 8.023, 3.471], [8.603, 2.181, 3.602], [0.398, 1.27, 0.902], [2.844, 10.835, 11.927], [13.843, 11.749, 9.877], [5.691, 11.421, 9.454], [11.069, 9.334, 10.873], [10.292, 8.938, 0.319], [6.875, 14.222, 1.024], [11.404, 0.793, 5.084], [3.443, 2.081, 6.238], [2.819, 8.966, 2.276], [2.637, 13.806, 3.583], [5.752, 4.801, 12.683], [5.19, 7.71, 9.991], [3.037, 5.841, 4.921], [12.566, 1.178, 10.373], [8.84, 13.507, 7.919], [10.199, 6.217, 7.206], [7.588, 14.069, 11.369], [5.201, 11.687, 2.911], [13.959, 5.081, 1.697], [3.583, 4.42, 9.47], [11.124, 12.837, 12.638]], "Te": [[10.961, 0.218, 1.122], [0.713, 8.222, 9.53], [13.322, 9.256, 2.455], [11.482, 10.034, 4.348], [3.331, 9.386, 6.315], [14.305, 13.682, 7.148], [9.701, 1.496, 13.526], [7.154, 1.963, 14.421], [13.164, 10.021, 6.515], [9.116, 8.094, 8.602]]}}, "structure_relaxed_by_dft": {"cubic_cell_side_angstrom": 14.665, "positions_angstrom": {"Ge": [[1.901, 3.316, 10.754], [0.61, 10.6, 11.306], [12.232, 3.597, 10.716], [13.01, 5.013, 13.928], [0.932, 6.602, 11.344], [11.162, 2.83, 3.243], [0.355, 8.649, 4.692], [1.852, 13.051, 13.448], [9.46, 9.192, 12.857], [10.1, 6.768, 0.881], [4.492, 9.93, 4.022], [0.966, 14.081, 2.153], [2.542, 1.63, 4.36], [8.846, 0.145, 2.525], [6.976, 6.474, 8.715], [9.182, 12.372, 11.595], [1.374, 1.175, 13.711], [6.979, 6.772, 14.01], [6.91, 13.522, 9.353], [13.155, 6.675, 2.672], [11.59, 2.699, 6.549], [5.105, 11.308, 7.278], [4.948, 0.172, 6.769], [12.402, 11.254, 11.927], [6.943, 12.708, 4.561], [4.172, 4.734, 3.393], [14.03, 0.343, 5.104], [4.719, 7.786, 1.649], [13.981, 1.308, 8.836], [9.394, 4.058, 8.859], [4.501, 5.627, 11.368], [5.613, 6.502, 5.168]], "S": [[5.675, 0.644, 8.825], [14.062, 10.417, 13.181], [5.597, 8.511, 14.419], [7.121, 4.275, 8.684], [6.857, 7.473, 6.678], [10.912, 6.457, 2.926], [3.311, 0.023, 13.866], [3.76, 12.975, 6.637], [12.944, 3.05, 12.957], [4.172, 5.679, 1.352], [0.685, 4.963, 9.862], [2.793, 6.455, 12.593], [6.256, 4.603, 4.234], [14.116, 6.484, 4.644], [0.217, 14.301, 12.557], [10.786, 5.302, 14.056], [0.394, 2.236, 4.496], [9.787, 2.163, 7.726], [6.639, 0.13, 5.317], [8.978, 12.846, 3.673], [13.55, 3.101, 7.547], [7.968, 6.087, 1.237], [7.984, 10.848, 12.718], [9.82, 3.812, 10.99], [3.295, 2.881, 2.646], [1.467, 1.482, 9.605], [13.993, 13.412, 3.521], [11.31, 4.347, 5.177]], "Se": [[7.147, 10.938, 6.097], [1.222, 12.108, 0.884], [9.739, 11.617, 9.37], [13.666, 6.951, 12.661], [1.847, 3.403, 13.15], [8.4, 7.198, 12.2], [6.265, 8.27, 3.492], [8.802, 2.16, 3.731], [0.291, 1.441, 1.142], [2.722, 11.431, 11.961], [13.736, 11.967, 10.093], [5.715, 11.429, 9.548], [11.129, 9.393, 11.158], [10.292, 9.1, 0.416], [6.955, 14.429, 1.13], [11.691, 0.813, 5.02], [3.571, 2.072, 6.44], [2.952, 9.177, 2.342], [2.937, 14.173, 3.475], [5.989, 4.84, 13.037], [5.125, 7.382, 9.899], [3.264, 6.168, 5.08], [12.317, 1.039, 10.409], [8.93, 13.467, 8.141], [10.348, 5.887, 7.623], [7.599, 14.127, 11.546], [5.321, 11.895, 2.985], [14.179, 4.99, 1.342], [4.173, 3.622, 10.167], [11.082, 12.893, 12.968]], "Te": [[11.076, 0.326, 1.176], [0.971, 8.602, 9.696], [13.671, 9.249, 2.189], [11.818, 10.227, 3.983], [3.393, 9.539, 6.376], [14.518, 13.88, 7.349], [9.741, 1.411, 13.631], [7.296, 2.009, 0.003], [13.212, 9.963, 6.335], [9.25, 7.663, 9.083]]}}, "run_times": ["melt and quench on a learned NEP in LAMMPS, and an anneal on PET-MAD-S 1.6, 6 runs (100 atoms): 1,600 to 1,652 s each on 4 vCPUs (AMD EPYC).", "r²SCAN+rVV10 relaxation in VASP, 6 runs (100 atoms): 249 to 2,885 s each on 16 vCPUs (AMD EPYC, Intel Xeon).", "r²SCAN response to a field in VASP, 4 runs (100 atoms): 2,132 to 4,322 s each on 16 vCPUs (AMD EPYC).", "r²SCAN+rVV10 force constants in VASP, 4 runs (100 atoms): 558 to 944 s each on 16 vCPUs (AMD EPYC, Intel Xeon).", "r²SCAN+rVV10 elastic constants in VASP, 6 runs (100 atoms): 989 to 2,012 s each on 16 vCPUs (AMD EPYC).", "HSE06 levels in VASP, 4 runs (100 atoms): 145 to 195 s each on 16 vCPUs (AMD EPYC, Intel Xeon).", "r²SCAN optical spectrum in VASP, 4 runs (100 atoms): 515 to 735 s each on 16 vCPUs (AMD EPYC, Intel Xeon)."]}